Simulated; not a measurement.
{"formula": "HfO2", "space_group": "P4_2/nmc", "property": "a dopant's or impurity's charge states, levels and formation energy", "of": {"defect": "interstitial Al"}, "series": ["Guests between the atoms in HfO2 (P4_2/nmc)", "Al between the atoms in different crystals"], "results": {"r²SCAN": {"method": {"name": "r²SCAN supercell at one k-point, searched from several starting structures in PBEsol, corrected for its size, and set against HSE06's band edges", "program": "VASP 6.6.1 for the supercells and the alignment of the band edges, and our DFT code for the host's permittivities, gap in HSE06 and competing phases, with our own scripts for the search, the relaxations and the size correction", "known_error": "As it's run here, against 10 measured levels of interstitials (all in Si or Ge), this method was 0.08 eV off on average, or 7% of the gap (18% at worst), where guessing mid-gap is 27% off. Any that it didn't find in the gap (2) count as at its edge. That passed our mark. The tests of the method as it's run here weren't blind: the calculation, and our rules for which values count, were refined after results on those cases had been seen, though nothing was fitted to them. Formation energies were checked only for 8 interstitial 3d metals in Si, and were 0.43 eV (16%) from measured ones on average, and mostly too low.", "formation_energies": "They are VASP's, and aren't shifted to our DFT code's, since no repeat in that code gave one. Only one of the host's elements is set by our DFT code's formation energy of the host. VASP's PAW files here are lighter, and on 247 binary compounds such files' formation energies differed from our DFT code's by 2% on average, but by up to 0.6 eV an ion in oxides."}, "values": {"stable_charges": null, "transition_levels": null, "formation_energy_with_fermi_level_at_valence_band_top_eV": null, "formation_energy_with_fermi_level_in_mid_gap_eV": null}}, "HSE06": {"method": {"name": "HSE06 supercell at one k-point, with the atoms relaxed from where r²SCAN left them after a search in PBEsol, and corrected for its size", "program": "Our DFT code, after the semilocal runs in VASP 6.6.1, with our own scripts for the search, the relaxations and the size correction", "known_error": "As it's run here, against 9 measured levels of interstitials (all in Si or Ge), this method was 0.13 eV off on average, or 12% of the gap (28% at worst), where guessing mid-gap is 26% off. Any that it didn't find in the gap (2) count as at its edge. That missed our pass mark, since it lacked over a fifth of the levels. It gave no value for 1 more. The tests of the method as it's run here weren't blind: the calculation, and our rules for which values count, were refined after results on those cases had been seen, though nothing was fitted to them."}, "values": {"stable_charges": null, "transition_levels": null}}, "DD-RSH-CAM": {"method": {"name": "DD-RSH-CAM supercell at one k-point, with the atoms relaxed from where r²SCAN left them after a search in PBEsol, and corrected for its size", "program": "Our DFT code, after the semilocal runs in VASP 6.6.1, with our own scripts for the search, the relaxations and the size correction", "known_error": "As it's run here, against 9 measured levels of interstitials (all in Si or Ge), this method was 0.23 eV off on average, or 20% of the gap (54% at worst), and mostly too high, where guessing mid-gap is 26% off. Any that it didn't find in the gap (2) count as at its edge. That missed our pass mark, since it lacked over a fifth of the levels. It gave no value for 1 more. The tests of the method as it's run here weren't blind: the calculation, and our rules for which values count, were refined after results on those cases had been seen, though nothing was fitted to them."}, "values": {"stable_charges": null, "transition_levels": null}}}, "agreement": "No functional gave this defect settled charges or levels, so there are none to compare.", "explaining_quantities": {"about": "These are for the first supercell, and the charges that came out stable, except those whose energy is only an estimate. Each functional relaxes from the last one's structure, and stops once it's predicted to gain under 8 meV more (16 in r²SCAN, after its first step), so distances may be a few hundredths of an Å off its own minimum, or still the last one's. One k-point can split bonds that should be equal, by as much as 6% for a soft centre in a narrow gap, and so a splitting of that size doesn't show a real distortion. A guest's move off its site may be false too. Orbitals are Kohn–Sham ones at the supercell's one k-point, which misses the band edges, and count from that functional's own valence-band top with no correction for the cell's charge, so they aren't transition levels. The nearest atoms needn't all be bonded.", "host_band_edges_on_r²SCAN's_structure_with_the_mean_potentials_aligned": {"r²SCAN": {"valence_band_top_eV": 0.0, "conduction_band_bottom_eV": 5.25}, "HSE06": {"valence_band_top_eV": -0.68, "conduction_band_bottom_eV": 5.68}}, "r²SCAN": {"moments_and_shares": "within VASP's atomic spheres", "by_charge": {"+3": {"is_settled": false, "nearest_atoms_Å": {"O": [1.86, 1.86, 1.87, 1.87, 1.93, 1.93]}, "largest_move_of_a_host_atom_Å": 0.71, "the_cell's_moment_μB": 0, "highest_filled_orbital": {"eV": 0.05, "percent_on_the_guest": 0}, "lowest_empty_orbital": {"eV": 5.22, "percent_on_the_guest": 0}}, "+2": {"is_settled": false, "nearest_atoms_Å": {"O": [1.84, 1.84, 1.87, 1.87, 2.01, 2.01]}, "largest_move_of_a_host_atom_Å": 0.65, "percent_of_the_trapped_carrier_on_the_guest": 2}, "+1": {"is_settled": false, "nearest_atoms_Å": {"O": [1.82, 1.87, 1.88, 1.89, 2.12]}, "largest_move_of_a_host_atom_Å": 0.83, "the_cell's_moment_μB": 0, "highest_filled_orbital": {"eV": 3.09, "percent_on_the_guest": 11}, "lowest_empty_orbital": {"eV": 5.25, "percent_on_the_guest": 0}}}}, "HSE06": {"moments_and_shares": "Hirshfeld's and Voronoi's, in our DFT code", "by_charge": {"+3": {"is_settled": false, "nearest_atoms_Å": {"O": [1.85, 1.86, 1.87, 1.87, 1.91, 1.92]}, "largest_move_of_a_host_atom_Å": 0.69, "the_cell's_moment_μB": 0, "highest_filled_orbital": {"eV": -0.02, "percent_on_the_guest": 0}, "lowest_empty_orbital": {"eV": 6.35, "percent_on_the_guest": 0}}, "+2": {"is_settled": false, "nearest_atoms_Å": {"O": [1.83, 1.83, 1.86, 1.87, 1.99, 1.99]}, "largest_move_of_a_host_atom_Å": 0.68, "the_cell's_moment_μB": 1, "moment_on_the_guest_μB": 0.04, "highest_filled_orbital": {"eV": 4.54, "percent_on_the_guest": 4}, "lowest_empty_orbital": {"eV": 6.28, "percent_on_the_guest": 1}}, "+1": {"is_settled": false, "nearest_atoms_Å": {"O": [1.83, 1.86, 1.87, 1.88, 2.13]}, "largest_move_of_a_host_atom_Å": 0.83, "the_cell's_moment_μB": 0, "highest_filled_orbital": {"eV": 3.52, "percent_on_the_guest": 24}, "lowest_empty_orbital": {"eV": 6.38, "percent_on_the_guest": 1}}}}, "DD-RSH-CAM": {"moments_and_shares": "Hirshfeld's and Voronoi's, in our DFT code", "by_charge": {"+3": {"is_settled": false, "nearest_atoms_Å": {"O": [1.84, 1.85, 1.86, 1.86, 1.91, 1.92]}, "largest_move_of_a_host_atom_Å": 0.68, "the_cell's_moment_μB": 0, "highest_filled_orbital": {"eV": -0.02, "percent_on_the_guest": 0}, "lowest_empty_orbital": {"eV": 7.34, "percent_on_the_guest": 0}}, "+2": {"is_settled": false, "nearest_atoms_Å": {"O": [1.82, 1.82, 1.85, 1.86, 1.99, 1.99]}, "largest_move_of_a_host_atom_Å": 0.67, "the_cell's_moment_μB": 1, "moment_on_the_guest_μB": 0.04, "highest_filled_orbital": {"eV": 4.89, "percent_on_the_guest": 4}, "lowest_empty_orbital": {"eV": 7.3, "percent_on_the_guest": 1}}, "+1": {"is_settled": false, "nearest_atoms_Å": {"O": [1.82, 1.85, 1.86, 1.87, 2.13]}, "largest_move_of_a_host_atom_Å": 0.83, "the_cell's_moment_μB": 0, "highest_filled_orbital": {"eV": 3.9, "percent_on_the_guest": 24}, "lowest_empty_orbital": {"eV": 7.39, "percent_on_the_guest": 1}}}}}, "structure": {"host": {"relaxed_in": "r²SCAN", "relaxed_by": "our DFT code", "origin_choice": 2, "cell": {"a": 3.576, "c": 5.202}, "sites": [["Hf", "2a", 0.75, 0.25, 0.75], ["O", "4d", 0.25, 0.25, 0.0538]], "starting_structure": "a calculated one from the Materials Project"}, "defect_in_r²SCAN": {"supercell_vectors_Å": [[3.576, 7.153, -5.202], [3.576, 7.153, 5.202], [7.153, -3.576, -5.202]], "the_16_nearest_atoms_from_the_guest_by_charge_Å": {"+3, not settled": [["O", -1.84, 0.01, -0.22], ["O", -0.02, -1.37, 1.27], ["O", 1.85, 0.0, -0.25], ["O", 0.02, 1.36, 1.28], ["O", 0.0, -1.46, -1.25], ["O", 0.01, 1.49, -1.24], ["Hf", 0.0, 0.01, -2.68], ["Hf", 1.96, 1.89, 0.69], ["Hf", -1.97, -1.87, 0.72], ["Hf", 2.03, -1.81, 0.77], ["Hf", -2.01, 1.84, 0.76], ["O", 1.9, -0.11, 2.29], ["O", -1.89, 0.07, 2.31], ["Hf", 0.0, 0.0, 3.2], ["O", -1.93, -0.16, -3.07], ["O", 1.92, 0.12, -3.11]], "+2, not settled": [["O", -1.82, 0.07, -0.26], ["O", 1.82, -0.06, -0.26], ["O", -0.01, -1.34, 1.3], ["O", 0.01, 1.34, 1.3], ["O", -0.18, -1.63, -1.16], ["O", 0.18, 1.64, -1.15], ["Hf", -0.01, 0.01, -2.55], ["Hf", 1.9, 1.91, 0.65], ["Hf", -1.91, -1.9, 0.66], ["Hf", 2.07, -1.81, 0.85], ["Hf", -2.07, 1.81, 0.85], ["O", -1.89, 0.12, 2.3], ["O", 1.89, -0.12, 2.31], ["Hf", 0.0, 0.0, 3.17], ["O", 1.92, 0.1, -3.08], ["O", -1.93, -0.1, -3.09]], "+1, not settled": [["O", -0.01, -1.39, 1.19], ["O", -1.83, 0.1, -0.36], ["O", 0.1, -1.3, -1.36], ["O", 1.85, 0.13, -0.35], ["O", -0.01, 1.78, -1.17], ["Hf", -1.66, 1.95, 0.66], ["Hf", 0.12, 0.26, -2.67], ["Hf", 1.73, 1.97, 0.66], ["Hf", 1.99, -1.73, 0.69], ["Hf", -2.11, -1.67, 0.72], ["O", -1.84, 0.19, 2.17], ["O", 1.86, 0.3, 2.19], ["Hf", 0.0, 0.21, 3.08], ["O", 0.03, 2.8, 1.43], ["O", -1.81, 0.31, -3.11], ["O", -1.73, -3.28, -0.49]]}}}, "notes": {"on all the methods": ["Charges from +3 to +1 were calculated, in a supercell of 60 atoms whose images lie 9.5 Å apart. There, at one mean-value k-point, away from Γ, VASP relaxed eight defect structures with PBEsol, and then, with r²SCAN, the best at each charge that the defect held. A relaxation stops, often at its first step in the second functional, once it is predicted to gain under 4 meV more in the first or 8 meV in the second (16 after its first step), and that gain is counted. One that runs out of steps may have up to 50 meV left. The size correction (after Kumagai and Oba) uses a static permittivity of 17 to 175 by axis.", "At a charge of +1 at least one starting structure didn't settle, or moved atoms too far out for this cell, and is left out.", "Only its likeliest places were calculated, so a lower one may have been missed.", "A guest that takes a host atom's site, and leaves that atom between the others, can count as this defect too, but the search often misses such forms. The values aren't compared with those of the two as separate defects, which may cost less.", "Only the nearest neighbours are listed, so longer bonds may be left out.", "Every value leaves out spin–orbit coupling, which in r²SCAN hardly changes the host's gap.", "The host was relaxed with its symmetry kept. On a coarser k-mesh that both codes took, VASP's gap with the supercell's PAW files differs from our DFT code's in HSE06 by −0.059 eV (−0.9%), and in DD-RSH-CAM by −0.156 eV (−2.1%). The conduction-band bottom is set by our DFT code's gap, so depths below it from VASP's cells would change by as much against VASP's own.", "DD-RSH-CAM's share of exact exchange comes from the electronic permittivity in r²SCAN, and wasn't made self-consistent. Fitted to the screening in the random-phase approximation on r²SCAN's bands, its inverse range is 1.53 Å⁻¹.", "The search can miss a lower structure. In the quickest 59 settled defects of a random sample, twelve further random starting structures at each charge that they held lowered the least energy at some Fermi level by over 0.1 eV in 8, in r²SCAN's first supercell, and by up to 1.3 eV (26% of that gap). This record's search had no such random structures.", "To scale any error here, 0.1 eV is 1.6% of this crystal's gap in HSE06. The tests and other runs of ours that the methods' notes cite mostly used earlier builds of the programs."], "on r²SCAN": ["The band edges are HSE06's, by our DFT code, 6.4 eV apart, with the top placed by VASP. Aligned by the mean electrostatic potential, HSE06's valence-band top lies 0.68 eV below r²SCAN's, and its conduction-band bottom 0.43 eV above r²SCAN's, whose gap is 5.25 eV with the supercell's settings. Unless it is said below, a deep level stays put while those edges move, so its depth changes by that edge's shift.", "The defect's levels aren't settled, since at a charge of +1 a rearrangement reached the far half of the cell. Started from the same rearrangement, the perfect supercell gains nothing that matters in PBEsol, so the rearrangement is the defect's own, and reaches too far for this cell.", "The study goes on without counting those runs of the defect, so none of the numbers below is settled. As the Fermi level rises through the gap, the defect's charge goes from +3 to +2, then +1, then 0. (+3/+2) lies 5.27 eV above the valence-band top and 1.09 eV below the conduction-band bottom: its electron traps itself on a single Hf (one with 6 O neighbours). That comes from the closed shell's own orbital, counted from the band edge, which avoids the self-interaction that spreads such a carrier. This level moves with that edge, so HSE06's shift is no part of its depth. (+2/+1) isn't settled: it comes out 5.66 eV above the valence-band top and 0.71 eV below the conduction-band bottom, but would move towards the trapped electron's level by as much as that one is too deep. The crossing (+3/+1) doesn't depend on that, and lies 5.47 eV above the valence-band top. (+1/0) isn't settled: at a charge of 0, its electron might trap itself in so polar a crystal, and no distortion that would trap it was calculated. It isn't known whether the defect can turn negative.", "At a charge of +3, it has 6 O at 1.86 to 1.93 Å, and one Hf atom has moved 0.7 Å away from it. At a charge of +1, it has 5 O at 1.82 to 2.12 Å, and one O atom has moved 0.8 Å away from it. At a charge of +2 the defect has the trapped electron. 65% of its orbital is on one Hf. The Hf's 6 bonds to O, of 1.98 to 2.14 Å, lengthen by between 0.02 and 0.12 Å.", "Formation energy, not settled: −0.17 eV with the Fermi level in mid-gap (−9.71 eV at the valence-band top and 7.58 eV or less at the conduction-band bottom), under the conditions of growth that favour the defect most, with a chemical potential, counted from the element at 0 K, of −0.39 eV for Al, in equilibrium with solid HfAl₂ from the Materials Project and solid Al₂O₃ from the Materials Project. Where the energy is below zero, the defect would form until it had moved the Fermi level.", "At a charge of +2 the defect can capture a hole from the valence-band top, which frees 5.27 eV. Its luminescence isn't settled, since its levels aren't, so these numbers are only for information. The atoms then move, by 5.4 amu^½ Å in mass-weighted distance, and give 1.32 eV to phonons, so the emission peaks at 3.95 eV. Of that relaxation, 0.46 eV is the correction for the cell's size, mostly for the ions' polarisation beyond it. The motion and its forces are only those within the cell. By the forces that set off that motion, the phonons' mean energy is 62 meV, and so the Huang–Rhys factor is 21. That makes the band 0.67 eV wide at half its height in the cold, and 0.74 eV at 300 K. The two states' parabolas cross 2.9 eV up, which is the classical barrier to capture without light. Any error in HSE06's gap passes into these energies.", "These further numbers aren't settled. Another state at a charge of +1 isn't counted, since a rearrangement reached the far half of the cell. If it is counted, then by r²SCAN's own states, at +3, +2 and +1, without the trapped one, (+3/+1) lies 1.18 eV below the conduction-band bottom. With a calculated band mass of 0.91 free-electron masses, a hydrogen-like model would bind the electron at a charge of 0 by under 0.01 eV.", "The chemical potentials rest on energies at 0 K in r²SCAN, by our DFT code, of the elements, the host and any competing phases, each relaxed within its symmetry and searched for lower magnetic states in small cells. Those phases were picked from lists of known and predicted crystals by earlier calculations and learned potentials' estimates, so one may have been missed. Unmeasured cells that seem to be only the host with a little of the guest weren't counted."], "on HSE06": ["The defect's levels aren't settled, since at a charge of +1 a rearrangement reached the far half of the cell. Started from the same rearrangement, the perfect supercell gains nothing that matters in PBEsol, so the rearrangement is the defect's own, and reaches too far for this cell. The study goes on without counting those runs of the defect, so none of the numbers below is settled.", "Our DFT code then relaxed the perfect cell and five of the defect's structures in HSE06, on the same lattice. The perfect cell's atoms moved by up to 0.02 Å, which gained 0.04 eV, and the defect's structures were given the same moves beforehand. The valence-band top and the gap of 6.33 eV are HSE06's by our DFT code for the crystal's own cell, whose atoms were relaxed likewise, but on a k-mesh and with its symmetry kept. That narrowed the gap by 0.03 eV.", "At each structure's end our DFT code searched for a lower electronic state, with the net spin free. The atoms were held in that search, so it can miss a state that is lower only once they have moved. For the states that count it found none more than 0.03 eV lower.", "As the Fermi level rises through the gap, the defect's charge goes from +3 to +2, then +1, then 0. (+3/+2) lies 5.47 eV above the valence-band top and 0.87 eV below the conduction-band bottom. (+2/+1) lies 5.61 eV above the valence-band top and 0.72 eV below the conduction-band bottom. (+1/0) isn't settled: at a charge of 0, its electron might trap itself in so polar a crystal, and no distortion that would trap it was calculated. It isn't known whether the defect can turn negative.", "Counting from the valence-band top, the study from r²SCAN's energies, in HSE06's gap of 6.37 eV on r²SCAN's structure, has (+3/+2) at 5.27 eV; (+2/+1) unsettled at 5.66 eV; (+1/0) not settled. That study's energy at a charge of +2 isn't plain r²SCAN's, whose self-interaction tends to spread a carrier. The trapped electron's energy is taken from its orbital, as calculated in the same structure without that carrier.", "At a charge of +3, it has 6 O at 1.85 to 1.92 Å. At a charge of +2, with one unpaired electron and 49% of the atoms' spin on one Hf, it has 6 O at 1.83 to 1.99 Å. At a charge of +1, it has 5 O at 1.83 to 2.13 Å, and one O atom has moved 0.8 Å away from it.", "The defect's own relaxation in HSE06 gained 0.03 eV at +3, 0.04 eV at +2 and 0.03 eV at +1. With self-interaction taken out, the study in r²SCAN traps an electron 1.09 eV from the conduction-band bottom, at a charge of +2. Methods can differ by half an eV or more on such a carrier, even on one structure.", "At a charge of +2 the defect can capture a hole from the valence-band top, which frees 5.47 eV. Its luminescence isn't settled, since its levels aren't, so these numbers are only for information. The atoms then move, by 5.4 amu^½ Å in mass-weighted distance, and give 1.27 eV to phonons, so the emission peaks at 4.19 eV. Of that relaxation, 0.38 eV is the correction for the cell's size, mostly for the ions' polarisation beyond it. The motion and its forces are only those within the cell. By the forces that set off that motion, the phonons' mean energy is 59 meV, and so the Huang–Rhys factor is 22. That makes the band 0.65 eV wide at half its height in the cold, and 0.72 eV at 300 K. The two states' parabolas cross 3.5 eV up, which is the classical barrier to capture without light. Any error in HSE06's gap passes into these energies.", "These further numbers aren't settled. Another state at a charge of +1 isn't counted, since a rearrangement reached the far half of the cell before the hybrid's own relaxation. If it is counted, then by HSE06's own states, at +3, +2 and +1, (+3/+1) lies 1.07 eV below the conduction-band bottom."], "on DD-RSH-CAM": ["The defect's levels aren't settled, since at a charge of +1 a rearrangement reached the far half of the cell. Started from the same rearrangement, the perfect supercell gains nothing that matters in PBEsol, so the rearrangement is the defect's own, and reaches too far for this cell. The study goes on without counting those runs of the defect, so none of the numbers below is settled.", "Our DFT code then relaxed the perfect cell and five of the defect's structures in DD-RSH-CAM, on the same lattice. The perfect cell's atoms moved by up to 0.02 Å, which gained 0.02 eV, and the defect's structures were given the same moves beforehand. The valence-band top and the gap of 7.35 eV are DD-RSH-CAM's by our DFT code for the crystal's own cell, whose atoms were relaxed likewise, but on a k-mesh and with its symmetry kept. That narrowed the gap by 0.01 eV. DD-RSH-CAM's share of exact exchange falls from 100% at short range to 21% at long range, which is the inverse of the crystal's electronic permittivity, and is half way between at 0.3 Å. Where a band edge is made of d levels whose shell isn't full, DD-RSH-CAM's gap can be far too wide: by 1 to 3 eV in the monoxides from MnO to NiO (Liu et al., 2020, J. Phys.: Condens. Matter 32, 015502). In our tests it is 0.7 eV too wide in TiO₂, whose shell is empty, and in LiCoO₂, whose cobalt has no moment, it is 6.5 eV where HSE06 gives 4.2.", "At each structure's end our DFT code searched for a lower electronic state, with the net spin free. The atoms were held in that search, so it can miss a state that is lower only once they have moved. For the states that count it found none more than 0.03 eV lower.", "As the Fermi level rises through the gap, the defect's charge goes from +3 to +2, then +1, then 0. (+3/+2) lies 6.15 eV above the valence-band top and 1.20 eV below the conduction-band bottom. (+2/+1) lies 6.34 eV above the valence-band top and 1.00 eV below the conduction-band bottom. (+1/0) isn't settled: at a charge of 0, its electron might trap itself in so polar a crystal, and no distortion that would trap it was calculated. It isn't known whether the defect can turn negative.", "Counting from the valence-band top, the study from r²SCAN's energies, in HSE06's gap of 6.4 eV, has (+3/+2) at 5.27 eV; (+2/+1) unsettled at 5.66 eV; (+1/0) not settled. That puts (+3/+2) 1.09 eV below HSE06's conduction-band bottom. That study's energy at a charge of +2 isn't plain r²SCAN's, whose self-interaction tends to spread a carrier. The trapped electron's energy is taken from its orbital, as calculated in the same structure without that carrier.", "At a charge of +3, it has 6 O at 1.84 to 1.92 Å. At a charge of +2, with one unpaired electron and 51% of the atoms' spin on one Hf, it has 6 O at 1.82 to 1.99 Å. At a charge of +1, it has 5 O at 1.82 to 2.13 Å, and one O atom has moved 0.8 Å away from it.", "The defect's own relaxation in DD-RSH-CAM gained 0.04 eV at +3, 0.04 eV at +2 and 0.04 eV at +1. With self-interaction taken out, the study in r²SCAN traps an electron 1.09 eV from the conduction-band bottom, at a charge of +2. Methods can differ by half an eV or more on such a carrier, even on one structure.", "At a charge of +2 the defect can capture a hole from the valence-band top, which frees 6.15 eV. Its luminescence isn't settled, since its levels aren't, so these numbers are only for information. The atoms then move, by 5.3 amu^½ Å in mass-weighted distance, and give 1.30 eV to phonons, so the emission peaks at 4.85 eV. Of that relaxation, 0.38 eV is the correction for the cell's size, mostly for the ions' polarisation beyond it. The motion and its forces are only those within the cell. By the forces that set off that motion, the phonons' mean energy is 61 meV, and so the Huang–Rhys factor is 21. That makes the band 0.66 eV wide at half its height in the cold, and 0.73 eV at 300 K. The two states' parabolas cross 4.5 eV up, which is the classical barrier to capture without light. Any error in DD-RSH-CAM's gap passes into these energies.", "These further numbers aren't settled. Another state at a charge of +1 isn't counted, since a rearrangement reached the far half of the cell before the hybrid's own relaxation. If it is counted, then by DD-RSH-CAM's own states, at +3, +2 and +1, (+3/+1) lies 1.40 eV below the conduction-band bottom."]}, "run_times": ["HSE06 single point, with a search for lower states, in our DFT code (60 atoms): 15 s on one H200.", "HSE06 relaxation, with a search for lower states, in our DFT code (60 atoms): 15 s on one H200.", "HSE06 band edges of the host in our DFT code (6 atoms): 10 s on 16 vCPUs (AMD EPYC).", "HSE06 relaxation of the host's own cell in our DFT code (6 atoms): 26 s on 8 vCPUs (Intel Xeon).", "HSE06 band edges of the host in our DFT code (6 atoms): 33 s on 8 vCPUs (Intel Xeon).", "HSE06 relaxation, with a search for lower states, in our DFT code, 5 runs (61 atoms): 365 to 695 s each on 8 vCPUs (AMD EPYC, Intel Xeon).", "DD-RSH-CAM single point, with a search for lower states, in our DFT code (60 atoms): 37 s on one H200.", "DD-RSH-CAM relaxation, with a search for lower states, in our DFT code (60 atoms): 14 s on one H200.", "DD-RSH-CAM band edges of the host in our DFT code (6 atoms): 11 s on 16 vCPUs (AMD EPYC).", "DD-RSH-CAM relaxation of the host's own cell in our DFT code (6 atoms): 35 s on 8 vCPUs (AMD EPYC).", "DD-RSH-CAM band edges of the host in our DFT code (6 atoms): 24 s on 8 vCPUs (AMD EPYC).", "DD-RSH-CAM relaxation, with a search for lower states, in our DFT code, 5 runs (61 atoms): 773 to 1,189 s each on 8 vCPUs (AMD EPYC, Intel Xeon).", "HSE06 single point, with a search for lower states, in our DFT code (61 atoms): 158 s on 8 vCPUs (Intel Xeon).", "DD-RSH-CAM single point, with a search for lower states, in our DFT code (61 atoms): 430 s on 8 vCPUs (Intel Xeon)."]}